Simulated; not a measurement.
{"formula": "BiOF", "space_group": "P4/nmm", "property": "dielectric response", "method": {"name": "r²SCAN perturbation theory, at 0 K", "program": "dft"}, "notes": ["The indices and the reflectance, at normal incidence, hold well below the gap and above the vibrations, and the polarisability is by Clausius and Mossotti's relation. A single permittivity is a mean over directions, and the single index and the reflectance follow from the mean electronic permittivity. The principal indices are listed lowest first, and the birefringence is their spread.", "Tensors have x along a and y in the plane of a and b, and a Born tensor is that of the atom at its site's listed position, with a row for each direction of the field.", "The listed frequencies are harmonic, at Γ and transverse, with each degenerate set given once, and a negative one is imaginary. Stability away from Γ wasn't calculated.", "The remaining notes are on the crystal's structure and ground state.", "With spin–orbit coupling a gap in r²SCAN is usually too narrow, so it needn't be nearer the real one than the gap without."], "caution": "Some of these results are doubtful; see the notes after them.", "values": {"static_permittivity": null, "electronic_permittivity": 4.57, "ionic_permittivity": null, "refractive_index": 2.14, "principal_refractive_indices": [2.0, 2.204, 2.204], "birefringence": 0.205, "reflectance_below_the_gap": 0.132, "electronic_polarisability_Å3_per_formula_unit": 5.64, "static_permittivity_tensor": null, "electronic_permittivity_tensor": [[4.86, 0, 0], [0, 4.86, 0], [0, 0, 4.0]], "born_charges_e": [{"site": "Bi", "mean": 4.32, "tensor": [[4.65, 0, 0], [0, 4.65, 0], [0, 0, 3.64]]}, {"site": "O", "mean": -2.52, "tensor": [[-2.87, 0, 0], [0, -2.87, 0], [0, 0, -1.82]]}, {"site": "F", "mean": -1.79, "tensor": [[-1.78, 0, 0], [0, -1.78, 0], [0, 0, -1.82]]}], "infrared_active_frequencies_cm-1": [-18, 157, 336, 536], "permittivity_that_each_adds": null, "other_optical_frequencies_cm-1": [40, 132, 169, 234, 430, 516], "highest_polar_longitudinal_frequency_cm-1": 585}, "measured": ["Measured: refractive index 2.213 (zavaritskite, at 589 nm)."], "structure": {"origin_choice": 2, "cell": {"a": 3.741, "c": 6.217}, "sites": [["Bi", "2c", 0.25, 0.25, 0.2077], ["O", "2a", 0.75, 0.25, 0], ["F", "2c", 0.25, 0.25, 0.6531]], "relaxed_in": "r²SCAN", "starting_structure": "a measured one from the Crystallography Open Database"}, "ground_state": {"method": "r²SCAN", "program": "dft", "energy_above_hull_meV_per_atom": 0, "magnetic_order": "none"}, "notes_on_the_results": {"notes": ["The static permittivity is too unsure to count as a result. A polar vibration, at 18i cm⁻¹, is too near zero to tell whether the crystal would distort, since for such a vibration a real frequency under 35 cm⁻¹ can't be told from an imaginary one. From the electrons and the real vibrations alone, the static permittivity would be 9.03 in the plane of a and b and 18.5 along c, with a mean of 12.2.", "The lowest optical vibration's kinetic energy is 86% F and 11% Bi, and the highest one's 90% O.", "The structure's symmetry forbids piezoelectricity.", "The remaining notes are on the crystal's structure and ground state.", "Without spin–orbit coupling, a wide gap in r²SCAN of an oxide of Bi is typically within about 10% of the measured edge of absorption."], "on_the_method": {"known_error": "In our tests of r²SCAN on salts of Pb or Bi, without spin–orbit coupling, no electronic permittivity under 10 was compared with a measurement."}}, "run_times": {"this_property": ["r²SCAN DFPT Γ-point phonons, permittivity and Born charges with their ground state (6 atoms, 100 k-points, 400-point k-mesh for the field's response in a reduced basis): 63 s on 4 vCPUs (AMD EPYC)."]}}